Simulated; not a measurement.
{"formula": "RbInSnF6", "space_group": "P312", "property": "effective masses", "method": {"name": "r²SCAN without spin–orbit coupling or phonons, as the bare bands' conductivity masses, averaged over each edge's carriers at 300 K", "program": "The DFT code and BoltzTraP2 26.3.1", "known_error": "We have no test on bands as narrow as its holes', whose masses depend strongly on the functional, and whose real carriers often hop as small polarons, while in our tests the electrons' masses of 12 semiconductors were 8% off HSE06's."}, "notes": ["A carrier's mass is the harmonic mean over directions.", "The distance to the next band is the least at one k-point, among the states within 0.1 eV of the edge.", "Spin–orbit coupling on its heavy atoms can change the masses markedly.", "Coordinates of k are in the reciprocal axes of the conventional cell.", "The remaining notes are on the crystal's structure and ground state.", "The gap of a halide in r²SCAN is typically 25 to 35% too narrow, by our tests."], "values": {"electron_mass_mₑ": 1.1, "electron_masses_by_direction_mₑ": {"in the ab plane": 1.2, "along c": 0.98}, "electron_density_of_states_mass_mₑ": 1.1, "effective_density_of_conduction_states_at_300_K_per_cm3": 2.7e+19, "conduction_bottom_at": "A", "distance_to_the_next_conduction_band_eV": 1.13, "hole_mass_mₑ": 5.3, "hole_masses_by_direction_mₑ": {"in the ab plane": 3.7, "along c": 42}, "hole_density_of_states_mass_mₑ": 11, "effective_density_of_valence_states_at_300_K_per_cm3": 9.2e+20, "valence_top_at": "near k = (0.67, −0.33, 0.43)", "distance_to_the_next_valence_band_eV": 2.78}, "structure": {"cell": {"a": 6.132, "c": 5.612}, "sites": [["Rb", "1a", 0, 0, 0], ["In", "1d", "1/3", "2/3", 0.5], ["Sn", "1f", "2/3", "1/3", 0.5], ["F", "6l", 0.0353, 0.3925, 0.2981]], "relaxed_in": "r²SCAN", "starting_structure": "a calculated one from the Alexandria database"}, "ground_state": {"method": "r²SCAN", "program": "dft", "energy_above_hull_meV_per_atom": 93, "magnetic_order": "none"}, "run_times": {"this_property": ["r²SCAN single point with band energies, 3 runs (9 atoms, 4×4×4 k-mesh): from 10 s (bands at 1 k-point) to 19 s (bands at 127 k-points) on 4 vCPUs (Intel Xeon), summing to 45 s.", "r²SCAN single point with band energies, 3 runs (9 atoms, 4×4×4 k-mesh): from 8 s (bands at 320 k-points) to 14 s (bands at 257 k-points) on 16 vCPUs, summing to 34 s.", "BoltzTraP2, band interpolation and Boltzmann transport (9 atoms, 2 bands, 388 irreducible k-points): 4 s on 4 vCPUs (AMD EPYC).", "Together these used 12 vCPU-minutes."]}}